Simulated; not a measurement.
{"formula": "BiIn2S4", "space_group": "P4/nnc", "property": "relaxed structure and formation energy", "method": {"name": "r²SCAN+rVV10", "program": "dft", "known_error": "On compounds with a large volume per atom in our tests, it missed measured formation enthalpies by 0.06 eV per atom and volumes by 1.7% on average. Its competing phases and elements may have used one too. Put on one zero, their energies agreed within 0.13 meV per atom in nine of ten, but about one magnetic run in fifty ended in another state."}, "notes": ["A learned potential took the relaxation's first steps, and DFT finished it. No distortion of lower symmetry was looked for, except any that an order of spins or orbitals brings, so the crystal may be unstable against one.", "The values with spin–orbit coupling rest on a further run, with no atom moved. All the others leave it out. In our tests on four compounds of Pb, formation energies lay 0.12 eV per atom below measured enthalpies on average without the coupling, and 0.03 below with it.", "The hull is built from a list of measured and predicted phases of these elements, in the same method. Most of those were relaxed by a learned potential and then loosely by DFT, which in a few left the potential's cell as it was.", "Without spin–orbit coupling, which lowers free atoms of Tl, Pb, Bi and Po, the cohesive energy is too high.", "A label such as In1 counts that element's sites, in the structure's order.", "The formation energy is relative to rhombohedral Bi, fcc In and orthorhombic S₈.", "Our list of phases has no other structure of this formula, so none was compared.", "Without spin–orbit coupling, the gap in r²SCAN+rVV10 of a compound of Pb, Bi or Po can be far wider than the real one, as it is in PbTe and Bi₂Te₃.", "With spin–orbit coupling a gap in r²SCAN+rVV10 is usually too narrow, so it needn't be nearer the real one than the gap without."], "structure": {"origin_choice": 2, "cell": {"a": 7.565, "c": 13.199}, "sites": [["Bi", "4e", 0.25, 0.25, 0.1284], ["In", "4c", 0.25, 0.75, 0.75], ["In", "4d", 0.25, 0.75, 0], ["S", "16k", 0.0797, 0.5724, 0.6256]], "relaxed_in": "r²SCAN+rVV10", "before_relaxation": {"source": "a guess, made by putting other elements into another crystal's structure, and relaxing or resizing it with learned potentials", "space_group": "P4/nnc", "origin_choice": 2, "cell": {"a": 7.776, "c": 13.133}, "sites": [["Bi", "4e", 0.25, 0.25, 0.1282], ["In", "4c", 0.25, 0.75, 0.75], ["In", "4d", 0.25, 0.75, 0], ["S", "16k", 0.0772, 0.5836, 0.6254]]}}, "values": {"formation_energy_eV_per_atom": -0.624, "energy_above_hull_meV_per_atom": 41, "cohesive_energy_eV_per_atom": 3.5, "band_gap_eV": 2.29, "gap_is_direct": false, "least_direct_gap_eV": 2.5, "density_g_per_cm3": 4.98, "volume_Å3_per_atom": 26.98, "magnetic_order": "none", "formation_energy_with_spin_orbit_eV_per_atom": -0.593, "band_gap_with_spin_orbit_eV": 1.78, "least_direct_gap_with_spin_orbit_eV": 1.97, "dimensions_of_bonding": 3, "is_polar": false, "nearest_neighbours_Å": {"In–S": 2.48, "Bi–S": 2.83}, "neighbours": {"Bi": "4 S at 2.83 Å and 1 Bi at 3.21 Å [BiS₄, flat, with angles of 90 and 179°]", "In1": "4 S at 2.48 Å [InS₄ tetrahedron, angles 97 to 117°]", "In2": "4 S at 2.49 Å [InS₄ tetrahedron, angles 97 to 116°]", "S": "2 In at 2.48 and 2.49 Å (83° apart) and 1 Bi at 2.83 Å"}, "shortest_distances_of_other_pairs_Å": {"In–In": 3.3}, "lowest_mixture_of_other_formulas": [{"formula": "Bi3In4S10", "space_group": "P1", "share_of_atoms": 0.607, "formation_energy_eV_per_atom": -0.64, "structure_is_from": "the Materials Project"}, {"formula": "In2S3", "space_group": "I4_1/amd", "share_of_atoms": 0.357, "formation_energy_eV_per_atom": -0.772, "structure_is_from": "the Materials Project"}, {"formula": "Bi", "share_of_atoms": 0.036}], "energy_above_that_mixture_meV_per_atom": 41}, "notes_on_the_results": {"notes": ["Through its 4 S, Bi shares corners with 8 In. Through its 4 S, each In shares edges with 2 In, and corners with 4 Bi.", "The relaxed crystal is itself among the listed phases, one built by analogy with a form of BiGa₂S₄.", "No moments survive from a start with parallel spins.", "The band gap is indirect, from A to a point near k = (0.18, 0.18, 0). The least direct gap lies at A. Here k is in the reciprocal axes of the conventional cell."]}, "run_times": {"relaxation_and_ground_state": ["The learned potential PET-MAD, first guess at the structure, which DFT may not use (28 atoms): 12 s on 4 vCPUs (AMD EPYC).", "r²SCAN+rVV10 single point, 2 runs (28 atoms): 11 s (18 k-points, spin-polarised) and 13 s (75 k-points) on 16 vCPUs (AMD EPYC).", "r²SCAN+rVV10 single point (28 atoms, 8 k-points): 11 s on 4 vCPUs (AMD EPYC).", "r²SCAN+rVV10 relaxation (28 atoms, 18 k-points, 6 steps): 14 s on 16 vCPUs (AMD EPYC).", "r²SCAN+rVV10 single point with band energies, 3 runs (28 atoms, 18 k-points): from 5 s (bands at 7 k-points) to 12 s (bands at 16 k-points) on 16 vCPUs (AMD EPYC), summing to 25 s.", "r²SCAN+rVV10+SOC single point with band energies, 2 runs (28 atoms, 8 k-points): 21 s (bands at 10 k-points) and 27 s (with a search for the band edges over many further k-points) on 16 vCPUs (AMD EPYC).", "Together these used 31 vCPU-minutes."]}}